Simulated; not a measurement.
{"formula": "K2ReH9", "space_group": "P-62m", "property": "band gap under pressure", "method": {"name": "r²SCAN, from cells of slightly less and more volume with the shape and atoms relaxed, at 0 K", "program": "dft", "known_error": "In our tests of r²SCAN on nine mostly stiff crystals without moments, the gap's dE/d ln V was on average 1.0 eV from the measured one and its dE/dP 7 meV per GPa, though a soft crystal's error per GPa can be many times that."}, "notes": ["The slopes leave out spin–orbit coupling, which can change them.", "The remaining notes are on the crystal's structure and ground state.", "The gap in r²SCAN is typically 20 to 30% too narrow, by our tests.", "With spin–orbit coupling a gap in r²SCAN is usually too narrow, so it needn't be nearer the real one than the gap without."], "caution": "Some of these results are doubtful; see the notes after them.", "values": {"gap_slope_with_pressure_meV_per_GPa": -67.3, "gap_slope_with_log_volume_eV": 1.31, "least_direct_gap_slope_with_log_volume_eV": 0.19, "hydrostatic_bulk_modulus_GPa": 19.5}, "structure": {"cell": {"a": 9.508, "c": 5.516}, "sites": [["K", "3f", 0.408, 0, 0], ["K", "3g", 0.7372, 0, 0.5], ["Re", "1a", 0, 0, 0], ["Re", "2d", "1/3", "2/3", 0.5], ["H", "3f", 0.8241, 0, 0], ["H", "6i", 0.1271, 0, 0.2155], ["H", "6k", 0.1435, 0.51, 0.5], ["H", "12l", 0.2228, 0.6909, 0.2786]], "relaxed_in": "r²SCAN", "starting_structure": "a measured one from the Crystallography Open Database"}, "ground_state": {"method": "r²SCAN", "program": "dft", "energy_above_hull_meV_per_atom": 0, "band_gap_eV": 5.66, "band_gap_with_spin_orbit_eV": 5.55, "magnetic_order": "none"}, "notes_on_the_results": {"notes": ["With 2% less and more volume (steps of 0.02 in ln V), and the shape and atoms relaxed, the pressure changes by +0.41 and −0.37 GPa, which is a bulk modulus of 19.5 GPa. Each 1% of volume changes a by 0.30% and c by 0.40%.", "The r²SCAN gap changes by −28 meV when squeezed and by +24 meV when stretched, so dE/d ln V is 1.31 eV and dE/dP is −67.3 meV per GPa.", "The least direct gap changes by −6 meV when squeezed and by +2 meV when stretched, so its dE/d ln V is 0.19 eV and its dE/dP is −9.8 meV per GPa. The two sides differ, so that slope is rough.", "A slope of under 1 eV in the volume is within the method's error, so even its sign is unsure."]}, "run_times": {"this_property": ["r²SCAN relaxation in a fixed cell, 5 runs (36 atoms, 112 k-points): from 17 s (1 step) to 25 s (5 steps) on 16 vCPUs (AMD EPYC), summing to 1.7 min.", "r²SCAN single point with band energies, 3 runs (36 atoms, bands at 28 k-points): from 12 s to 15 s (both of those: 36 k-points) on 16 vCPUs (AMD EPYC), summing to 41 s.", "Together these used 39 vCPU-minutes."]}}